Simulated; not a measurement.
{"material": "amorphous Be₀.₈Hf₀.₂O₁.₂ on InGaAs₂", "family": "amorphous insulators on silicon, germanium and other cubic channels", "design": {"channel": "InGaAs2", "host": "Be", "guest": "Hf", "share": 0.2, "nitrogen": 0}, "what": "one periodic stack of amorphous Be₀.₈Hf₀.₂O₁.₂ and InGaAs₂(001), with two interfaces", "formula": "Be68Ga24Hf17In24As40O114", "method": "A stack is periodic, with two abrupt interfaces on InGaAs₂(001), and has no native oxide, interlayer, hydrogen or fixed charge. Both of the channel's faces end in Ga and In. The insulator has just enough extra anions to take the electrons of the faces' cut bonds. The channel is an unstrained, ordered cell of eight atoms, and not a random alloy. The insulator was melted and quenched between the faces by the learned potential PET-MAD, with every mass set to 25 u, under restraints that keep the channel whole, its back bonds free of anions, the anions apart and the film unpolarised. Then r²SCAN relaxed it for up to about eight steps at one k-point, with the channel's inner planes held, and lined up the two sides by the potentials at their atoms. The insulator's edges are medians over 6 cells of the glass alone, which PET-MAD quenched and r²SCAN relaxed. They are from PBE0 with 1/ε∞ of exact exchange, in one snapshot of PET-MAD's zero-point and 300 K vibrations. The channel's edges are HSE06's at r²SCAN's lattice, with the valence edge raised as spin–orbit coupling raises r²SCAN's. The code is our DFT code, but for the channel's lattice and spin–orbit shift and the glass's ε∞, which are VASP's.", "check_against_measurements": {"summary": "This method failed its check, against internal photoemission from one group on 12 channels and photoemission from seven groups on silicon. Between channels, a change in the insulator's conduction edge over the channel's valence edge was 0.68 eV off (root mean square), where 0.5 was allowed and predicting no change gives 0.70. A change of insulator was 0.69 eV off for electrons, against 0.64, and 0.87 for holes, against 0.92. Without silica, both were about twice as far off as predicting no change. Against internal photoemission, the conduction edges of insulators other than silica lay 0.5 eV too low on silicon, on average, and 0.5 eV too high on germanium. Barriers for holes were 0.7 eV too high on average, and Al₂O₃'s and HfO₂'s on silicon 0.9 to 2.3 eV too high. Nine of the alloy channels weren't compared, SiGe among them. The channel's gap, which the barrier for electrons subtracts, is unchecked, as are the density, the permittivity and the bonds.", "properties": {}}, "caveats": ["The potential feels no long-range field, and it sets where the ions near the interface end up, and so the interface's dipole. Melting eight pairs again in r²SCAN moved their mean barriers by up to 0.7 eV, and the standard errors leave that out.", "A stack has a gap if r²SCAN gives it over 0.3 eV at its one k-point. The others are averaged in, and the mean is unsound if they are the majority.", "By our own rule, a cell is partly crystallised if its cations' strongest Bragg peak is over half a perfect crystal's. Glassy ones have 0.15 to 0.4 of it, and some lie between.", "The hybrid's gaps of these glasses can miss those of real films by about 2 eV either way. Silica's is 9.9 eV against a measured 8.9 (Afanas'ev and Stesmans, 2000)."], "this_stack": {"electron_barrier_ev": 3.166, "hole_barrier_ev": 3.728, "r2scan_gap_at_one_k_point_ev": 1.389}, "mean_of_all_stacks": {"electron_barrier_ev": 3.637, "hole_barrier_ev": 3.256, "percent_with_a_gap": 100.0}, "partly_crystallised": false, "strongest_bragg_peak_of_the_cations": 0.13, "mean_atom_of_the_channel_faces": {"bonds_to_insulator_anions": 2.312, "bonds_to_insulator_cations": 0.188, "bonds_along_the_face": 0.0, "share_with_under_four_bonds": 0.0}, "largest_force_left_ev_angstrom": 0.078, "quench_ps": 15.0, "structure_from_learned_potential": {"lattice_angstrom": [[11.782, 0.0, 0.0], [0.0, 11.782, 0.0], [0.0, 0.0, 30.683]], "sites_fractional": [["Ga", 0.9814, 0.0083, 0.4701], ["In", 0.2171, 0.2021, 0.4946], ["Ga", 0.048, 0.5374, 0.4768], ["In", 0.2539, 0.7896, 0.4894], ["Ga", 0.5123, 0.0081, 0.4715], ["In", 0.7165, 0.255, 0.4864], ["Ga", 0.5141, 0.5418, 0.4765], ["In", 0.7748, 0.7565, 0.4848], ["As", 0.132, 0.3713, 0.4385], ["As", 0.3793, 0.1348, 0.4334], ["As", 0.1141, 0.8835, 0.4314], ["As", 0.3776, 0.6514, 0.4346], ["As", 0.605, 0.3865, 0.4337], ["As", 0.8675, 0.1492, 0.4323], ["As", 0.6322, 0.873, 0.4321], ["As", 0.8964, 0.6282, 0.433], ["Ga", 0.0036, 0.2604, 0.3865], ["In", 0.2529, 0.004, 0.3841], ["Ga", 0.0046, 0.7547, 0.3836], ["In", 0.2579, 0.5049, 0.3867], ["Ga", 0.4954, 0.2554, 0.3844], ["In", 0.7539, 0.0053, 0.3837], ["Ga", 0.5043, 0.7558, 0.385], ["In", 0.7536, 0.5022, 0.3854], ["As", 0.1151, 0.125, 0.336], ["As", 0.385, 0.375, 0.336], ["As", 0.1151, 0.625, 0.336], ["As", 0.385, 0.875, 0.336], ["As", 0.6151, 0.125, 0.336], ["As", 0.885, 0.375, 0.336], ["As", 0.6151, 0.625, 0.336], ["As", 0.885, 0.875, 0.336], ["Ga", 0.0, 0.0, 0.288], ["In", 0.25, 0.25, 0.288], ["Ga", 0.0, 0.5, 0.288], ["In", 0.25, 0.75, 0.288], ["Ga", 0.5, 0.0, 0.288], ["In", 0.75, 0.25, 0.288], ["Ga", 0.5, 0.5, 0.288], ["In", 0.75, 0.75, 0.288], ["As", 0.1151, 0.375, 0.24], ["As", 0.385, 0.125, 0.24], ["As", 0.1151, 0.875, 0.24], ["As", 0.385, 0.625, 0.24], ["As", 0.6151, 0.375, 0.24], ["As", 0.885, 0.125, 0.24], ["As", 0.6151, 0.875, 0.24], ["As", 0.885, 0.625, 0.24], ["Ga", 0.0, 0.25, 0.192], ["In", 0.25, 0.0, 0.192], ["Ga", 0.0, 0.75, 0.192], ["In", 0.25, 0.5, 0.192], ["Ga", 0.5, 0.25, 0.192], ["In", 0.75, 0.0, 0.192], ["Ga", 0.5, 0.75, 0.192], ["In", 0.75, 0.5, 0.192], ["As", 0.1151, 0.125, 0.144], ["As", 0.385, 0.375, 0.144], ["As", 0.1151, 0.625, 0.144], ["As", 0.385, 0.875, 0.144], ["As", 0.6151, 0.125, 0.144], ["As", 0.885, 0.375, 0.144], ["As", 0.6151, 0.625, 0.144], ["As", 0.885, 0.875, 0.144], ["Ga", 0.996, 0.0041, 0.0986], ["In", 0.2516, 0.2479, 0.0949], ["Ga", 0.9996, 0.5009, 0.0929], ["In", 0.259, 0.7386, 0.0969], ["Ga", 0.5056, 0.9967, 0.0955], ["In", 0.7531, 0.2526, 0.095], ["Ga", 0.501, 0.5003, 0.0955], ["In", 0.7556, 0.7484, 0.0944], ["As", 0.1135, 0.3653, 0.0424], ["As", 0.4008, 0.1316, 0.0478], ["As", 0.1232, 0.8798, 0.0586], ["As", 0.3821, 0.6126, 0.0439], ["As", 0.6302, 0.3929, 0.0474], ["As", 0.8833, 0.1205, 0.0486], ["As", 0.6247, 0.8782, 0.0463], ["As", 0.8881, 0.6283, 0.0418], ["Ga", 0.0113, 0.2151, 0.9976], ["In", 0.258, 0.9958, 0.0109], ["Ga", 0.0007, 0.7831, 0.0079], ["In", 0.2877, 0.4378, 0.9975], ["Ga", 0.5287, 0.2576, 0.0013], ["In", 0.7435, 0.0184, 0.9942], ["Ga", 0.503, 0.7499, 0.0033], ["In", 0.7203, 0.5432, 0.9906], ["O", 0.3725, 0.8787, 0.7648], ["O", 0.1144, 0.7753, 0.9632], ["Hf", 0.6782, 0.0096, 0.7508], ["Be", 0.5334, 0.3931, 0.7942], ["Hf", 0.8411, 0.5242, 0.5682], ["Be", 0.0417, 0.1463, 0.5568], ["Be", 0.7939, 0.077, 0.5876], ["Be", 0.3851, 0.0163, 0.7594], ["Be", 0.1678, 0.307, 0.6781], ["O", 0.394, 0.7097, 0.6953], ["Be", 0.6671, 0.3779, 0.5679], ["O", 0.4924, 0.7803, 0.8962], ["Hf", 0.1123, 0.0303, 0.7821], ["O", 0.9287, 0.8932, 0.8357], ["Be", 0.7047, 0.5699, 0.755], ["O", 0.0941, 0.3057, 0.8745], ["Be", 0.3628, 0.6341, 0.7404], ["Hf", 0.875, 0.9041, 0.6885], ["O", 0.8185, 0.5841, 0.6316], ["O", 0.4787, 0.6557, 0.7685], ["O", 0.9691, 0.7324, 0.7787], ["Be", 0.599, 0.7417, 0.7761], ["Be", 0.3317, 0.4167, 0.7726], ["Be", 0.9622, 0.7516, 0.5754], ["Be", 0.7719, 0.1379, 0.8472], ["O", 0.0979, 0.1925, 0.653], ["O", 0.864, 0.6719, 0.8594], ["O", 0.6737, 0.1187, 0.6021], ["Be", 0.5316, 0.6506, 0.915], ["O", 0.2322, 0.6519, 0.9084], ["Be", 0.3945, 0.2049, 0.8989], ["O", 0.1326, 0.8817, 0.6222], ["Hf", 0.148, 0.0147, 0.6692], ["Be", 0.3887, 0.2573, 0.8123], ["O", 0.9263, 0.7965, 0.6308], ["O", 0.396, 0.6941, 0.5561], ["Be", 0.1409, 0.9392, 0.5725], ["O", 0.8167, 0.8907, 0.7549], ["Be", 0.3631, 0.9386, 0.5413], ["O", 0.0239, 0.9286, 0.915], ["Hf", 0.5727, 0.7498, 0.6814], ["Be", 0.8675, 0.9733, 0.795], ["Hf", 0.233, 0.2153, 0.6032], ["O", 0.6198, 0.1586, 0.7252], ["O", 0.5171, 0.0246, 0.7782], ["O", 0.8945, 0.8788, 0.9865], ["Be", 0.0351, 0.7977, 0.8151], ["O", 0.1673, 0.7032, 0.6684], ["O", 0.5422, 0.6314, 0.6341], ["O", 0.2827, 0.9093, 0.6902], ["O", 0.6038, 0.9737, 0.9277], ["Be", 0.8569, 0.3162, 0.6955], ["O", 0.3777, 0.1751, 0.8496], ["O", 0.6211, 0.6349, 0.8657], ["O", 0.8128, 0.0036, 0.9288], ["O", 0.7225, 0.6894, 0.7807], ["Be", 0.3694, 0.9516, 0.657], ["Be", 0.2715, 0.8029, 0.7904], ["O", 0.659, 0.5974, 0.7062], ["Be", 0.6114, 0.7789, 0.8645], ["O", 0.6108, 0.8139, 0.5821], ["O", 0.5862, 0.6537, 0.9633], ["O", 0.0709, 0.2116, 0.7943], ["Be", 0.3821, 0.1629, 0.674], ["Be", 0.1331, 0.8927, 0.9383], ["Be", 0.9889, 0.6627, 0.8749], ["O", 0.0628, 0.1053, 0.5072], ["Be", 0.4289, 0.4061, 0.9228], ["Be", 0.1208, 0.7478, 0.6252], ["Be", 0.1844, 0.4841, 0.7243], ["Hf", 0.6784, 0.1967, 0.6642], ["Be", 0.1261, 0.6026, 0.5521], ["Hf", 0.5183, 0.1462, 0.5698], ["O", 0.1282, 0.1212, 0.981], ["O", 0.5061, 0.2694, 0.7865], ["Be", 0.8443, 0.7489, 0.7576], ["Be", 0.8839, 0.9221, 0.5454], ["O", 0.2502, 0.7204, 0.7503], ["O", 0.0474, 0.9041, 0.7111], ["O", 0.8902, 0.2012, 0.8554], ["O", 0.3954, 0.1308, 0.7259], ["Be", 0.5157, 0.8942, 0.6009], ["Hf", 0.8302, 0.3051, 0.9028], ["O", 0.5917, 0.1159, 0.5103], ["Be", 0.4227, 0.3287, 0.6428], ["O", 0.1727, 0.1053, 0.7268], ["O", 0.2417, 0.9766, 0.9397], ["O", 0.4858, 0.8867, 0.6499], ["O", 0.3076, 0.5086, 0.7395], ["Be", 0.2899, 0.6612, 0.6655], ["Be", 0.0321, 0.3989, 0.8484], ["Hf", 0.4782, 0.5949, 0.8283], ["O", 0.9006, 0.2854, 0.7439], ["O", 0.5499, 0.3152, 0.5579], ["O", 0.6365, 0.1683, 0.9735], ["O", 0.8627, 0.2199, 0.6577], ["Hf", 0.6764, 0.4833, 0.6537], ["Be", 0.1182, 0.6716, 0.933], ["O", 0.3242, 0.7287, 0.8341], ["O", 0.7695, 0.3824, 0.5323], ["O", 0.9439, 0.3899, 0.5993], ["O", 0.9225, 0.2588, 0.9518], ["O", 0.6145, 0.4975, 0.7962], ["O", 0.324, 0.5542, 0.6425], ["O", 0.1428, 0.6451, 0.5027], ["O", 0.7527, 0.0287, 0.6899], ["O", 0.2633, 0.2118, 0.9194], ["Be", 0.0134, 0.4177, 0.6432], ["Be", 0.6061, 0.3001, 0.8785], ["O", 0.4395, 0.37, 0.9736], ["O", 0.1452, 0.863, 0.7937], ["Be", 0.4494, 0.5389, 0.6463], ["O", 0.865, 0.9209, 0.4968], ["O", 0.7954, 0.947, 0.5816], ["Be", 0.2028, 0.1123, 0.9396], ["Be", 0.9972, 0.9046, 0.6146], ["O", 0.4385, 0.5509, 0.901], ["Be", 0.4411, 0.3872, 0.5601], ["O", 0.6963, 0.3943, 0.8676], ["O", 0.0681, 0.6793, 0.5867], ["Be", 0.3083, 0.5502, 0.9092], ["Be", 0.9163, 0.935, 0.943], ["O", 0.8228, 0.5067, 0.7762], ["O", 0.946, 0.0587, 0.7686], ["O", 0.1121, 0.2755, 0.5571], ["Be", 0.1429, 0.3171, 0.7778], ["Be", 0.0077, 0.968, 0.8683], ["Be", 0.8547, 0.2836, 0.6087], ["O", 0.3414, 0.1762, 0.5514], ["Be", 0.4211, 0.8195, 0.8513], ["O", 0.7237, 0.8437, 0.8735], ["O", 0.6609, 0.5163, 0.5806], ["Be", 0.8507, 0.7002, 0.6553], ["O", 0.3046, 0.2741, 0.6674], ["O", 0.7267, 0.3357, 0.6129], ["O", 0.1359, 0.3588, 0.7258], ["Hf", 0.7592, 0.5372, 0.8378], ["O", 0.0034, 0.4925, 0.5345], ["O", 0.1455, 0.4037, 0.6385], ["O", 0.8542, 0.6906, 0.5489], ["O", 0.4854, 0.3162, 0.8944], ["O", 0.8868, 0.7273, 0.7055], ["Hf", 0.9665, 0.4481, 0.7483], ["Be", 0.8354, 0.8016, 0.8546], ["Be", 0.2013, 0.3168, 0.9037], ["Be", 0.0398, 0.193, 0.8472], ["O", 0.7547, 0.0503, 0.809], ["O", 0.7195, 0.3524, 0.6936], ["O", 0.284, 0.2915, 0.7792], ["O", 0.4559, 0.1108, 0.9273], ["O", 0.51, 0.4272, 0.6551], ["Be", 0.9568, 0.1904, 0.7681], ["O", 0.3769, 0.9428, 0.8605], ["Be", 0.4988, 0.889, 0.7794], ["O", 0.4414, 0.4988, 0.5325], ["Be", 0.7229, 0.8558, 0.6053], ["Be", 0.2147, 0.7037, 0.8628], ["O", 0.3522, 0.3645, 0.5975], ["O", 0.7244, 0.8104, 0.6548], ["Be", 0.5923, 0.1128, 0.929], ["Hf", 0.5562, 0.6578, 0.5643], ["O", 0.9364, 0.4241, 0.6834], ["O", 0.4978, 0.204, 0.6432], ["O", 0.9689, 0.0121, 0.6469], ["O", 0.4545, 0.9841, 0.5748], ["Be", 0.9167, 0.5172, 0.9161], ["Hf", 0.4322, 0.9424, 0.9246], ["Be", 0.3385, 0.5777, 0.5498], ["Hf", 0.0841, 0.7361, 0.7288], ["O", 0.2719, 0.4296, 0.9231], ["Be", 0.3462, 0.0569, 0.8369], ["O", 0.07, 0.4231, 0.8017], ["O", 0.2882, 0.0648, 0.7908], ["O", 0.0112, 0.6039, 0.9198], ["Be", 0.0368, 0.3833, 0.5612], ["O", 0.0796, 0.0612, 0.8485], ["Be", 0.7158, 0.938, 0.9073], ["O", 0.2406, 0.8953, 0.5448], ["O", 0.6837, 0.188, 0.8856], ["O", 0.5901, 0.8448, 0.7402], ["O", 0.8119, 0.473, 0.9394], ["O", 0.4081, 0.9122, 0.496], ["Be", 0.3268, 0.815, 0.7207], ["Be", 0.2517, 0.4695, 0.6127], ["O", 0.088, 0.7245, 0.8536], ["Be", 0.5107, 0.17, 0.7525], ["O", 0.4063, 0.8603, 0.9809], ["O", 0.1334, 0.0735, 0.5857], ["Be", 0.9665, 0.1468, 0.6385], ["O", 0.0004, 0.8885, 0.5629], ["O", 0.0823, 0.5653, 0.7284], ["O", 0.4123, 0.4447, 0.8122], ["O", 0.6217, 0.6419, 0.5037], ["O", 0.9068, 0.1595, 0.5837], ["Be", 0.2791, 0.1667, 0.7506], ["O", 0.2274, 0.5283, 0.567], ["O", 0.9156, 0.4457, 0.8697], ["O", 0.3121, 0.0712, 0.6433], ["O", 0.5403, 0.8075, 0.8195]]}, "structure_after_r2scan": {"lattice_angstrom": [[11.782, 0.0, 0.0], [0.0, 11.782, 0.0], [0.0, 0.0, 30.683]], "sites_fractional": [["Ga", 0.9747, 0.9946, 0.4685], ["In", 0.2107, 0.187, 0.4939], ["Ga", 0.0399, 0.5231, 0.476], ["In", 0.2514, 0.7718, 0.4893], ["Ga", 0.5041, 0.9979, 0.4704], ["In", 0.7088, 0.2384, 0.4858], ["Ga", 0.5081, 0.5263, 0.4754], ["In", 0.7676, 0.7421, 0.4837], ["As", 0.1278, 0.3602, 0.4383], ["As", 0.3754, 0.1306, 0.4332], ["As", 0.1118, 0.8723, 0.4316], ["As", 0.3753, 0.6414, 0.4336], ["As", 0.6027, 0.3757, 0.4331], ["As", 0.8643, 0.1414, 0.432], ["As", 0.6269, 0.8643, 0.4324], ["As", 0.8936, 0.6211, 0.4316], ["Ga", 0.9999, 0.2551, 0.386], ["In", 0.2482, 0.9983, 0.3847], ["Ga", 0.0013, 0.7506, 0.3832], ["In", 0.2514, 0.4975, 0.387], ["Ga", 0.4916, 0.2502, 0.3839], ["In", 0.7485, 0.9992, 0.3841], ["Ga", 0.5003, 0.7513, 0.3846], ["In", 0.7494, 0.4969, 0.3856], ["As", 0.1151, 0.125, 0.336], ["As", 0.385, 0.375, 0.336], ["As", 0.1151, 0.625, 0.336], ["As", 0.385, 0.875, 0.336], ["As", 0.6151, 0.125, 0.336], ["As", 0.885, 0.375, 0.336], ["As", 0.6151, 0.625, 0.336], ["As", 0.885, 0.875, 0.336], ["Ga", 0.0, 0.0, 0.288], ["In", 0.25, 0.25, 0.288], ["Ga", 0.0, 0.5, 0.288], ["In", 0.25, 0.75, 0.288], ["Ga", 0.5, 0.0, 0.288], ["In", 0.75, 0.25, 0.288], ["Ga", 0.5, 0.5, 0.288], ["In", 0.75, 0.75, 0.288], ["As", 0.1151, 0.375, 0.24], ["As", 0.385, 0.125, 0.24], ["As", 0.1151, 0.875, 0.24], ["As", 0.385, 0.625, 0.24], ["As", 0.6151, 0.375, 0.24], ["As", 0.885, 0.125, 0.24], ["As", 0.6151, 0.875, 0.24], ["As", 0.885, 0.625, 0.24], ["Ga", 0.0, 0.25, 0.192], ["In", 0.25, 0.0, 0.192], ["Ga", 0.0, 0.75, 0.192], ["In", 0.25, 0.5, 0.192], ["Ga", 0.5, 0.25, 0.192], ["In", 0.75, 0.0, 0.192], ["Ga", 0.5, 0.75, 0.192], ["In", 0.75, 0.5, 0.192], ["As", 0.1151, 0.125, 0.144], ["As", 0.385, 0.375, 0.144], ["As", 0.1151, 0.625, 0.144], ["As", 0.385, 0.875, 0.144], ["As", 0.6151, 0.125, 0.144], ["As", 0.885, 0.375, 0.144], ["As", 0.6151, 0.625, 0.144], ["As", 0.885, 0.875, 0.144], ["Ga", 0.997, 0.0024, 0.0984], ["In", 0.2516, 0.2469, 0.0944], ["Ga", 0.0001, 0.4981, 0.0928], ["In", 0.2602, 0.7366, 0.0969], ["Ga", 0.5054, 0.9956, 0.0953], ["In", 0.7542, 0.2506, 0.095], ["Ga", 0.5023, 0.4973, 0.0954], ["In", 0.7562, 0.747, 0.0942], ["As", 0.1096, 0.3608, 0.0413], ["As", 0.3982, 0.126, 0.0469], ["As", 0.1209, 0.8746, 0.0584], ["As", 0.381, 0.6069, 0.0439], ["As", 0.6281, 0.386, 0.0468], ["As", 0.8806, 0.1149, 0.0482], ["As", 0.6227, 0.8743, 0.046], ["As", 0.8853, 0.6217, 0.0415], ["Ga", 0.01, 0.2055, 0.9969], ["In", 0.2586, 0.9851, 0.0102], ["Ga", 0.9978, 0.7764, 0.0082], ["In", 0.2879, 0.431, 0.9986], ["Ga", 0.5265, 0.2485, 0.0007], ["In", 0.7427, 0.0096, 0.9931], ["Ga", 0.5025, 0.7421, 0.0035], ["In", 0.7173, 0.5342, 0.99], ["O", 0.3627, 0.8612, 0.7637], ["O", 0.11, 0.7632, 0.9631], ["Hf", 0.6689, 0.9936, 0.7512], ["Be", 0.5233, 0.3777, 0.7937], ["Hf", 0.8323, 0.5044, 0.5666], ["Be", 0.0339, 0.1277, 0.5551], ["Be", 0.7863, 0.0579, 0.5862], ["Be", 0.3761, 0.9986, 0.7589], ["Be", 0.1601, 0.2888, 0.6771], ["O", 0.3838, 0.6907, 0.6947], ["Be", 0.6576, 0.3614, 0.5671], ["O", 0.4858, 0.7674, 0.8956], ["Hf", 0.1041, 0.014, 0.7825], ["O", 0.9215, 0.8781, 0.835], ["Be", 0.6963, 0.553, 0.7541], ["O", 0.0905, 0.2913, 0.8728], ["Be", 0.3549, 0.6153, 0.74], ["Hf", 0.8616, 0.8837, 0.6872], ["O", 0.8119, 0.5638, 0.6307], ["O", 0.469, 0.6365, 0.7682], ["O", 0.9589, 0.7152, 0.7782], ["Be", 0.5884, 0.7225, 0.775], ["Be", 0.3225, 0.3993, 0.7717], ["Be", 0.9553, 0.7312, 0.5719], ["Be", 0.7667, 0.1241, 0.8467], ["O", 0.0876, 0.1724, 0.6521], ["O", 0.8563, 0.6584, 0.8594], ["O", 0.6667, 0.0991, 0.6016], ["Be", 0.5244, 0.6394, 0.9152], ["O", 0.2231, 0.6367, 0.9079], ["Be", 0.3892, 0.1903, 0.8976], ["O", 0.122, 0.8624, 0.6216], ["Hf", 0.136, 0.9954, 0.669], ["Be", 0.3798, 0.2424, 0.8113], ["O", 0.9166, 0.7761, 0.6314], ["O", 0.3862, 0.6746, 0.5518], ["Be", 0.1333, 0.9202, 0.5723], ["O", 0.8061, 0.8724, 0.7545], ["Be", 0.3529, 0.9275, 0.5399], ["O", 0.0202, 0.9146, 0.9144], ["Hf", 0.5632, 0.734, 0.68], ["Be", 0.8589, 0.9566, 0.794], ["Hf", 0.2226, 0.1962, 0.6022], ["O", 0.6084, 0.1399, 0.7243], ["O", 0.5076, 0.0057, 0.7775], ["O", 0.892, 0.8729, 0.9865], ["Be", 0.0245, 0.7813, 0.8147], ["O", 0.1575, 0.6838, 0.6679], ["O", 0.5315, 0.6143, 0.6331], ["O", 0.2708, 0.8888, 0.6895], ["O", 0.6001, 0.9609, 0.928], ["Be", 0.8495, 0.2968, 0.6939], ["O", 0.3728, 0.1594, 0.8483], ["O", 0.6152, 0.6214, 0.8649], ["O", 0.8093, 0.9899, 0.9265], ["O", 0.7125, 0.6714, 0.7802], ["Be", 0.3565, 0.9318, 0.6561], ["Be", 0.2628, 0.7851, 0.79], ["O", 0.65, 0.5786, 0.7055], ["Be", 0.6036, 0.7638, 0.8632], ["O", 0.5999, 0.797, 0.5804], ["O", 0.5822, 0.6449, 0.9626], ["O", 0.0621, 0.195, 0.7932], ["Be", 0.3719, 0.1437, 0.6729], ["Be", 0.1294, 0.8803, 0.9384], ["Be", 0.9807, 0.6488, 0.8754], ["O", 0.0572, 0.0898, 0.5055], ["Be", 0.4187, 0.3897, 0.9223], ["Be", 0.1108, 0.7287, 0.625], ["Be", 0.1744, 0.4664, 0.7236], ["Hf", 0.6705, 0.1765, 0.664], ["Be", 0.1223, 0.5879, 0.5516], ["Hf", 0.5117, 0.1285, 0.5696], ["O", 0.1254, 0.11, 0.9807], ["O", 0.4951, 0.2551, 0.7842], ["Be", 0.8339, 0.7304, 0.7572], ["Be", 0.8763, 0.9042, 0.5438], ["O", 0.242, 0.7015, 0.7502], ["O", 0.0352, 0.8835, 0.7094], ["O", 0.8847, 0.1886, 0.8544], ["O", 0.3855, 0.1129, 0.7249], ["Be", 0.504, 0.8761, 0.5995], ["Hf", 0.8235, 0.2905, 0.903], ["O", 0.5855, 0.1015, 0.5099], ["Be", 0.4136, 0.3099, 0.6415], ["O", 0.1631, 0.0869, 0.7264], ["O", 0.2377, 0.9644, 0.9391], ["O", 0.4716, 0.8676, 0.6481], ["O", 0.2981, 0.4903, 0.7382], ["Be", 0.2801, 0.6416, 0.6649], ["Be", 0.0254, 0.3836, 0.8475], ["Hf", 0.4706, 0.5782, 0.8286], ["O", 0.8916, 0.2666, 0.7426], ["O", 0.5416, 0.2972, 0.5568], ["O", 0.6339, 0.1602, 0.9716], ["O", 0.8544, 0.2014, 0.6559], ["Hf", 0.6673, 0.4642, 0.6532], ["Be", 0.1113, 0.6575, 0.9338], ["O", 0.3145, 0.7154, 0.8339], ["O", 0.7595, 0.3664, 0.5313], ["O", 0.9357, 0.3703, 0.5979], ["O", 0.9208, 0.2459, 0.9506], ["O", 0.6055, 0.4803, 0.7969], ["O", 0.3149, 0.5364, 0.6406], ["O", 0.1342, 0.6302, 0.5026], ["O", 0.7451, 0.014, 0.6903], ["O", 0.259, 0.1979, 0.918], ["Be", 0.0055, 0.3963, 0.6416], ["Be", 0.6004, 0.2868, 0.8785], ["O", 0.4356, 0.36, 0.973], ["O", 0.1351, 0.8448, 0.792], ["Be", 0.4403, 0.5211, 0.6458], ["O", 0.8591, 0.9061, 0.4951], ["O", 0.7866, 0.928, 0.5795], ["Be", 0.1988, 0.0996, 0.9393], ["Be", 0.9865, 0.8832, 0.614], ["O", 0.4318, 0.5414, 0.9001], ["Be", 0.4317, 0.3671, 0.5581], ["O", 0.6898, 0.3818, 0.8683], ["O", 0.0594, 0.6593, 0.5863], ["Be", 0.3021, 0.5373, 0.9088], ["Be", 0.9131, 0.9244, 0.9422], ["O", 0.8132, 0.4895, 0.7752], ["O", 0.9383, 0.0405, 0.7677], ["O", 0.1035, 0.2576, 0.5557], ["Be", 0.1332, 0.3002, 0.7766], ["Be", 0.0009, 0.9529, 0.8679], ["Be", 0.8453, 0.2651, 0.6075], ["O", 0.3321, 0.1573, 0.5505], ["Be", 0.4129, 0.8045, 0.851], ["O", 0.715, 0.8306, 0.872], ["O", 0.6504, 0.4988, 0.5798], ["Be", 0.8576, 0.6713, 0.6555], ["O", 0.2955, 0.255, 0.6661], ["O", 0.7185, 0.3183, 0.6115], ["O", 0.1271, 0.3409, 0.7244], ["Hf", 0.7515, 0.523, 0.8375], ["O", 0.9902, 0.4704, 0.5317], ["O", 0.1377, 0.3829, 0.6369], ["O", 0.8478, 0.6714, 0.5471], ["O", 0.4786, 0.3031, 0.8933], ["O", 0.8733, 0.7062, 0.7051], ["Hf", 0.956, 0.43, 0.7471], ["Be", 0.8273, 0.7876, 0.8541], ["Be", 0.1969, 0.303, 0.9026], ["Be", 0.0331, 0.1785, 0.8466], ["O", 0.7482, 0.0364, 0.8085], ["O", 0.7117, 0.3325, 0.6924], ["O", 0.2743, 0.2744, 0.7783], ["O", 0.4515, 0.0978, 0.9262], ["O", 0.5002, 0.4089, 0.6543], ["Be", 0.9482, 0.1722, 0.7672], ["O", 0.37, 0.9285, 0.8601], ["Be", 0.4895, 0.8702, 0.7783], ["O", 0.4314, 0.4775, 0.5297], ["Be", 0.7106, 0.8411, 0.6042], ["Be", 0.2059, 0.6907, 0.8629], ["O", 0.3441, 0.3454, 0.5962], ["O", 0.7068, 0.8053, 0.654], ["Be", 0.5867, 0.0997, 0.9286], ["Hf", 0.5463, 0.641, 0.5631], ["O", 0.929, 0.4045, 0.682], ["O", 0.4884, 0.1851, 0.6422], ["O", 0.9565, 0.9922, 0.6454], ["O", 0.4465, 0.9674, 0.5731], ["Be", 0.9122, 0.5008, 0.9163], ["Hf", 0.4282, 0.9294, 0.9239], ["Be", 0.33, 0.5566, 0.5467], ["Hf", 0.0768, 0.7191, 0.7295], ["O", 0.27, 0.4146, 0.9209], ["Be", 0.3396, 0.0412, 0.8362], ["O", 0.0608, 0.4059, 0.8001], ["O", 0.28, 0.048, 0.7904], ["O", 0.0031, 0.5915, 0.9203], ["Be", 0.0256, 0.3633, 0.5589], ["O", 0.0727, 0.0464, 0.8482], ["Be", 0.7102, 0.9248, 0.9062], ["O", 0.2333, 0.8772, 0.5447], ["O", 0.6774, 0.174, 0.8842], ["O", 0.5797, 0.8256, 0.7393], ["O", 0.8072, 0.4579, 0.9395], ["O", 0.3954, 0.9053, 0.4937], ["Be", 0.3174, 0.796, 0.72], ["Be", 0.2439, 0.4497, 0.6112], ["O", 0.0791, 0.7101, 0.8532], ["Be", 0.4998, 0.1553, 0.7508], ["O", 0.4035, 0.851, 0.9809], ["O", 0.1233, 0.0543, 0.5842], ["Be", 0.9568, 0.1269, 0.637], ["O", 0.9906, 0.8664, 0.562], ["O", 0.0724, 0.5478, 0.7276], ["O", 0.4014, 0.4289, 0.8115], ["O", 0.6142, 0.6272, 0.503], ["O", 0.898, 0.1406, 0.5818], ["Be", 0.2696, 0.149, 0.7498], ["O", 0.2196, 0.5083, 0.5652], ["O", 0.911, 0.4312, 0.8697], ["O", 0.3014, 0.0517, 0.6426], ["O", 0.5302, 0.7897, 0.8185]]}, "definitions": "The barrier for holes is the channel's valence edge less the insulator's, and that for electrons is the insulator's conduction edge less the channel's. By our own rule, the glass's valence edge passes over one filled level for every 20 anions, which in oxides usually puts it 0.2 to 0.7 eV under the highest, and with nitrogen can put it further. Its conduction edge passes over up to as many empty levels that are spread over fewer than ten atoms.", "run_times": ["r²SCAN and HSE06 on the channel's crystal in our DFT code (8 atoms): 279 s on 16 vCPUs (AMD EPYC).", "melt, quench and vibrations of the glass with PET-MAD, 6 runs (132 atoms): 2,787 to 2,950 s each on 4 vCPUs (AMD EPYC).", "r²SCAN relaxation of the glass in our DFT code, 6 runs (132 atoms): 144 to 952 s each on 16 vCPUs (AMD EPYC, Intel Xeon).", "levels of the glass in our DFT code, once with HSE06 and twice with dielectric-dependent PBE0, 6 runs (132 atoms): 293 to 838 s each on 16 vCPUs (AMD EPYC, Intel Xeon).", "melt and quench of the insulator on the channel with PET-MAD, 10 runs (287 atoms): 666 to 1,872 s each on 16 vCPUs (AMD EPYC, Intel Xeon).", "r²SCAN relaxation of the stack in our DFT code, 10 runs (287 atoms): 235 to 512 s each on 16 vCPUs (AMD EPYC, Intel Xeon)."]}